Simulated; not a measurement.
{"formula": "Sr(ClO4)2·4H2O", "space_group": "P-1", "property": "Seebeck coefficient against doping and temperature", "of": {"carriers": "holes"}, "method": {"name": "Boltzmann equation at a constant relaxation time, on r²SCAN's bands with spin–orbit coupling and without rVV10", "program": "The DFT code and BoltzTraP2 26.3.1", "known_error": "In our only tests with gaps over 1 eV in r²SCAN, on three oxides and TiCoSb, whose gaps reach 2.2 eV, it fell short of all 14 measured coefficients, typically by a third. Our checks add no k-points between the lines that a note describes, so a value can occasionally be off by several times what they show, above all where many bands cross near an edge, as in a supercell."}, "notes": ["Each mass is that of one parabolic band with as many holes and the same conductivity or Seebeck coefficient.", "The values without an axis are for grains of all orientations side by side. In so low a symmetry the axes are the conductivity's principal ones, which are found anew at each doping and temperature.", "While one sign of carrier conducts, the coefficient depends on how the relaxation time changes with energy, and not on its length. The second set of values has scattering in proportion to the density of states, which in doped crystals missed measurements by more, nearly always falling short, and sometimes had the wrong sign.", "Doping only moves the Fermi level in the static crystal's bands, which is crude at 10²¹ per cm³. Phonon drag and polarons are left out, and whether the crystal can be so doped or so heated isn't calculated.", "The remaining notes are on the crystal's structure and ground state.", "The gap in r²SCAN+rVV10 is typically 20 to 30% too narrow, by our tests."], "caution": "Some of these results are doubtful; see the notes after them.", "structure": {"cell": {"a": 7.034, "b": 7.36, "c": 9.736, "alpha": 87.54, "beta": 86.65, "gamma": 72.6}, "sites": [["Sr", "2i", 0.0423, 0.428, 0.226], ["H", "2i", 0.0817, 0.2169, 0.9696], ["H", "2i", 0.1503, 0.7315, 0.0271], ["H", "2i", 0.2305, 0.6694, 0.5197], ["H", "2i", 0.2468, 0.4527, 0.5117], ["H", "2i", 0.2704, 0.1425, 0.4686], ["H", "2i", 0.3463, 0.0417, 0.122], ["H", "2i", 0.4312, 0.2008, 0.3798], ["H", "2i", 0.4467, 0.1905, 0.0624], ["Cl", "2i", 0.1375, 0.0171, 0.7146], ["Cl", "2i", 0.4729, 0.6615, 0.2051], ["O", "2i", 0.0136, 0.0803, 0.2731], ["O", "2i", 0.0405, 0.6788, 0.0166], ["O", "2i", 0.0431, 0.2167, 0.682], ["O", "2i", 0.1859, 0.5685, 0.5636], ["O", "2i", 0.2386, 0.9962, 0.8416], ["O", "2i", 0.2924, 0.2466, 0.4116], ["O", "2i", 0.2797, 0.9365, 0.6021], ["O", "2i", 0.3235, 0.177, 0.1044], ["O", "2i", 0.3237, 0.42, 0.8464], ["O", "2i", 0.3822, 0.5102, 0.232], ["O", "2i", 0.3654, 0.7879, 0.0953], ["O", "2i", 0.4625, 0.7683, 0.326]], "relaxed_in": "r²SCAN+rVV10", "starting_structure": "a calculated one from the Materials Project"}, "values": {"net_doping_per_cm3": [1e+18, 1e+19, 1e+20, 1e+21], "seebeck_coefficient_microvolt_per_K": {"300 K": [765, 567, 369, 177], "600 K": [842, 644, 446, 249], "900 K": [886, 688, 490, 292]}, "seebeck_coefficient_with_scattering_by_density_of_states_microvolt_per_K": {"300 K": [730, 531, 333, 141], "600 K": [808, 610, 412, 215], "900 K": [858, 660, 462, 265]}, "seebeck_coefficient_by_axis_microvolt_per_K": {"best conducting": {"300 K": [747, 549, 350, 152], "600 K": [814, 616, 417, 220], "900 K": [860, 662, 464, 267]}, "second": {"300 K": [773, 574, 378, 195], "600 K": [875, 677, 479, 284], "900 K": [null, null, null, null]}, "third": {"300 K": [823, 625, 427, 234], "600 K": [866, 668, 469, 269], "900 K": [900, 702, 504, 306]}}, "conductivity_over_relaxation_time_1e18_per_ohm_m_s": {"300 K": [0.0012, 0.012, 0.12, 1.0], "600 K": [0.00067, 0.0067, 0.067, 0.62], "900 K": [0.00046, 0.0046, 0.046, 0.44]}, "conductivity_over_relaxation_time_by_axis_1e18_per_ohm_m_s": {"best conducting": {"300 K": [0.0022, 0.022, 0.22, 1.8], "600 K": [0.001, 0.01, 0.1, 0.9], "900 K": [0.00061, 0.0061, 0.061, 0.57]}, "second": {"300 K": [0.00081, 0.0081, 0.079, 0.68], "600 K": [0.00053, 0.0053, 0.052, 0.51], "900 K": [null, null, null, null]}, "third": {"300 K": [0.0006, 0.006, 0.06, 0.59], "600 K": [0.00047, 0.0047, 0.047, 0.45], "900 K": [0.00035, 0.0035, 0.035, 0.34]}}, "fermi_level_below_the_valence_band_top_eV": {"300 K": [-0.19, -0.13, -0.07, 0.0], "600 K": [-0.42, -0.31, -0.19, -0.06], "900 K": [-0.68, -0.5, -0.32, -0.14]}, "conductivity_mass_in_electron_masses": {"300 K": [23, 23, 24, 27], "600 K": [42, 42, 42, 45], "900 K": [61, 61, 62, 64]}, "seebeck_mass_in_electron_masses": {"300 K": [8.2, 8.2, 8.2, 7.9], "600 K": [7.4, 7.4, 7.4, 7.3], "900 K": [7.0, 7.0, 7.0, 6.9]}, "highest_power_factor_over_relaxation_time_1e10_W_per_m_K2_s": {"300 K": 3.2, "600 K": 3.9, "900 K": 3.8}, "doping_at_that_power_factor_per_cm3": {"300 K": 9e+20, "600 K": 1e+21, "900 K": 1e+21}, "seebeck_coefficient_at_that_power_factor_microvolt_per_K": {"300 K": 183, "600 K": 249, "900 K": 292}, "gap_of_these_bands_eV": 6.46}, "ground_state": {"method": "r²SCAN+rVV10", "program": "dft", "energy_above_hull_meV_per_atom": 33, "magnetic_order": "none"}, "notes_on_the_results": {"notes": ["The holes are so heavy that they may hop rather than move in bands, which the calculation assumes.", "The bands have a gap of 6.46 eV, against a gap of 6.46 eV without spin–orbit coupling.", "Within 0.3 eV of their top, the valence bands have maxima at the zone-boundary point k = (0, 0, 0.5) (one valley), at a point near k = (0.1, 0.25, 0.17) (2 valleys, 0.05 eV lower), at Γ (one valley, 0.07 eV lower), at the zone-boundary point k = (0, 0.5, 0.5) (one valley, 0.15 eV lower) and further off at other points. Here k is in the reciprocal axes of the conventional cell. Valleys with a barrier of under 15 meV between them count as one. Where two bands cross, the interpolation can make the crossing look like a valley.", "The sums count the calculated bands' states within 1.2 eV of the band edges, with BoltzTraP2's limit on the Fermi function's argument (fd._FD_XMAX) set to 60. For the second set, our script finds the mean squared velocity at each energy in bins of 0.005 meV, on up to eight randomly shifted k-meshes.", "BoltzTraP2 interpolated the bands from 506 k-points that symmetry leaves distinct, and misses further points near the edges by about 1 meV. The crystal's lattice planes lie up to 9.7 Å apart, so each k-point near a band edge was put on a line of 12 across the zone, at right angles to those planes. As a check, the sums were repeated with lines of half as many, and with a Fourier series that is smoother from one line to the next, each time with other random shifts. That changes the given tables of Seebeck coefficients and conductivities by 5% or less, with a coefficient's size taken as at least 86 μV/K and at most 500. Any that it changes by over 5%, or doesn't give, is null, as is an axis's coefficient wherever its conductivity is. So is any mass or power factor that rests on one, or itself changes by over 10%, or whose best doping isn't settled.", "The highest power factor is sought among the dopings of 10¹⁷ to 10²¹ per cm³ that give the coefficient the carriers' own sign, and leave the Fermi level within 0.5 eV of the gap. At 600 and 900 K it is still rising at one of those limits."]}, "run_times": {"this_property": ["r²SCAN single point, 2 runs (46 atoms): 10 s (24 k-points) and 23 s (90 k-points) on 16 vCPUs (AMD EPYC).", "r²SCAN single point with band energies, 2 runs (46 atoms, 24 k-points): 14 s (bands at 29 k-points) and 25 s (bands at 110 k-points) on 16 vCPUs (AMD EPYC).", "r²SCAN+SOC single point with band energies, 3 runs (46 atoms, 24 k-points): from 56 s (bands at 32 k-points) to 3.0 min (bands at 103 k-points) on 16 vCPUs (Intel Xeon), summing to 5.8 min.", "r²SCAN+SOC single point with band energies, 2 runs (46 atoms, 24 k-points): 3.3 min (bands at 182 k-points) and 6.5 min (bands at 181 k-points) on 16 vCPUs (Intel Xeon).", "BoltzTraP2, band interpolation and Boltzmann transport, 3 runs (46 atoms, 21 bands): from 18 s (506 irreducible k-points) to 21 s (341 irreducible k-points) on 4 vCPUs (AMD EPYC), summing to 59 s.", "BoltzTraP2, band interpolation and search for valleys (46 atoms, 21 bands, 149 irreducible k-points): 3 s on 4 vCPUs (Intel Xeon).", "Together these used 4.5 vCPU-hours."]}}